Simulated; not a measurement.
{"formula": "RbKMnSe2S", "space_group": "C2/m", "property": "magnetic ordering temperature, exchange couplings and magnons", "method": {"name": "r²SCAN linear response, with a classical Monte Carlo", "program": "The DFT code and UppASD 6.0.2", "known_error": "On insulators it came within a fifth of the measured ordering temperature for 10 of 16 in our first test, but within a quarter for only 3 of 11 in a second, where it gave 0.5 to 5 times the measured one."}, "notes": ["The spins are turned slightly, with all the electrons free to relax, and the energy is mapped on E = −Σ J e·e over pairs of unit vectors, so a positive J favours parallel spins.", "The magnons are from linear spin-wave theory without anisotropy.", "The response is on a k-mesh of 48 points, with 252 empty bands and a smearing of 0.05 eV.", "The Curie–Weiss temperature is much rougher than an ordering temperature, and can have the wrong sign where couplings compete.", "A coupling's neighbours are the number of such pairs that an atom of its first site has, on average.", "With the same couplings, quantum spins S would have mean-field and Curie–Weiss temperatures (S + 1)/S times as large as these classical ones.", "For Cr, Mn, Fe and Ni, r²SCAN's couplings are about 1.1 to 1.7 times too strong (judging by Alaei et al., arXiv:2504.15764). Classical spins order too low, which partly hides that in the temperature.", "The remaining notes are on the crystal's structure and ground state.", "Without a U, the gap in r²SCAN+rVV10 of a compound with moments on an open d shell can be several times too narrow.", "r²SCAN+rVV10 can choose the wrong magnetic order, or give one to a crystal that really has none."], "caution": "Some of these results are doubtful; see the notes after them.", "structure": {"cell": {"a": 12.907, "b": 6.78, "c": 9.5, "beta": 121.18}, "sites": [["Rb", "4i", 0.1989, 0, 0.832], ["K", "4i", 0.4135, 0, 0.6442], ["Mn", "4i", 0.1059, 0, 0.1695], ["Se", "4i", 0.1156, 0, 0.4144], ["Se", "4i", 0.3054, 0, 0.2498], ["S", "4g", 0, 0.2432, 0]], "relaxed_in": "r²SCAN+rVV10", "starting_structure": "a calculated one from the Open Quantum Materials Database"}, "values": {"neel_temperature_K": null, "mean_field_temperature_K": 524, "curie_weiss_temperature_K": -385, "model_keeps_the_order": true, "magnon_bandwidth_meV": 64, "fastest_magnon_speed_km_per_s": 35, "slowest_magnon_speed_km_per_s": 4.1, "mean_spins_with_what_they_induce_μB": {"Mn": 2.63}, "chief_couplings": [{"pair": "Mn–Mn", "distance_Å": 2.95, "neighbours": 1, "spins": "opposed", "J_meV": -123.0}, {"pair": "Mn–Mn", "distance_Å": 6.37, "neighbours": 2, "spins": "parallel", "J_meV": 6.9}, {"pair": "Mn–Mn", "distance_Å": 7.29, "neighbours": 4, "spins": "opposed", "J_meV": 0.8}]}, "ground_state": {"method": "r²SCAN+rVV10", "program": "dft", "energy_above_hull_meV_per_atom": 117, "magnetic_order": "antiferromagnetic"}, "notes_on_the_results": {"notes": ["With all its spins parallel, the crystal lies 31 meV per spin above this order in r²SCAN+rVV10, which is far less than in the model. So its spins don't follow the model, and none of these values can be relied on.", "In this calculation it is an insulator, with a gap of 0.39 eV. That is judged on a k-mesh, between whose points so narrow a gap may close.", "All of one atom's couplings add up to: Mn +135 meV. In such a sum each counts as positive where it favours this order. The model fades them out between 7 and 14 Å, and each sum is of the faded ones, though the chief couplings are given whole. In the model, parallel spins lie 118 meV per spin above this order, with the structure held.", "In the model this order is stable against every small turn, so no spiral, canting or other order lies lower.", "In a classical Monte Carlo (UppASD) it orders at 55 K, against 524 K in mean field. In one direction the order has next to no stiffness, so the Monte Carlo's figure depends much on the shape of the sample that was simulated, and isn't given as a value.", "The remaining notes are on the crystal's structure and ground state.", "The crystal's relaxation began in space group P-1 with 12 atoms in the primitive cell, and ended within 0.03 Å of the higher symmetry of space group C2/m."]}, "run_times": {"this_property": ["r²SCAN single point (24 atoms, 24 k-points, spin-polarised, light settings): 25 s on 16 vCPUs (Intel Xeon).", "r²SCAN single point with exchange couplings (24 atoms, 48 k-points, spin-polarised): 12 min on 32 vCPUs (Intel Xeon).", "UppASD, classical Heisenberg Monte Carlo temperature scan with the model's ground state and spin waves (4 spins and 136 couplings per cell, supercells of some thousands of spins): 17 s on 16 vCPUs (Intel Xeon).", "Together these used 6.7 vCPU-hours."]}}